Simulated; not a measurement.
{"formula": "CrFe3B2", "space_group": "Fmm2", "property": "optical response and colour of a metal", "method": {"name": "r²SCAN", "program": "dft", "known_error": "In our tests on 21 metals, its reflectance near 633 nm missed the measured one by 4 percentage points in the median, but by 19 to 28 in copper, TiN and AuAl₂, and in an earlier test by 38 in VN."}, "notes": ["The spectrum is that of independent particles, without local fields or spin–orbit coupling. The free electrons' damping isn't calculated, but taken as 0.1 eV. The transitions between bands are smeared by 0.1 eV, and their lifetimes, which would smooth peaks and dips, are left out.", "A reflectance is a flat surface's at normal incidence, and the colour is that of its mirror reflection in daylight. They and ε are means over polarisations. The film is free-standing and has that mean ε, and the sunlight is AM1.5G. The sphere is far smaller than the wavelength, and a value for a range is a mean over photon energy.", "These are the figures of the magnetic order that is given, and can change much with that order. The plasma energy and colour can be far off if the moments are false.", "The lowest plasmon is taken as the first energy at which ε₁ rises through zero with an ε₂ under 2, or under 5 if that zero is sharp. The strongest peak of energy loss can lie far higher. Over 8 eV ε₁ often grazes zero, so the plasmon can be many eV wide, and another zero could have counted. Its energy hasn't been tested against measurement.", "The remaining notes are on the crystal's structure and ground state.", "r²SCAN puts the magnetic metals Cr, Fe and Co too low in energy beside many of their compounds, so one that has been made can seem unstable, most of all where that element is among its competing phases.", "r²SCAN can give a metal moments that are too large, or that the real one lacks, and can choose the wrong order."], "structure": {"cell": {"a": 4.225, "b": 7.243, "c": 7.203}, "sites": [["Cr", "4a", 0, 0, 0], ["Fe", "4a", 0, 0, 0.3356], ["Fe", "8c", 0, 0.1675, 0.6688], ["B", "8b", 0.25, 0.25, 0.42]], "relaxed_in": "r²SCAN", "starting_structure": "a calculated one from the Materials Project"}, "values": {"unscreened_plasma_energy_of_free_electrons_eV": 3.14, "least_unscreened_plasma_energy_over_polarisations_eV": 2.66, "polarisation_of_plasmon_and_onset": "along a", "lowest_plasmon_eV": 10.94, "interband_onset_eV": null, "reflectance_percent": {"450 nm": 57, "550 nm": 58, "633 nm": 56, "650 nm": 57}, "permittivity_at_633_nm": {"ε1": 5.5, "ε2": 28}, "interband_ε2": {"0.5 eV": 47, "0.75 eV": 50, "1 eV": 47, "1.25 eV": 36, "1.5 eV": 34, "2 eV": 28, "3 eV": 17, "5 eV": 9.2}, "colour_CIELAB": {"L*": 81, "a*": -1, "b*": 1, "C*": 2}, "sunlight_absorbed_by_an_opaque_piece_percent": 41, "daylight_through_a_10_nm_film_percent": 15, "width_of_hyperbolic_range_eV": 0.0, "absorption_of_a_small_sphere_in_water_um2_per_um3": {"400 to 700 nm": 11, "700 to 1350 nm": 3.9}, "mean_interband_ε2_from_800_to_2500_nm": 42}, "ground_state": {"method": "r²SCAN", "program": "dft", "energy_above_hull_meV_per_atom": 95, "magnetic_order": "ferromagnetic"}, "notes_on_the_results": {"notes": ["The free electrons' plasma energy is 3.14 eV (3.6 along a, 3.1 along b and 2.7 along c). The plasmon is given for light polarised along a, where the crystal conducts best. That polarisation's ε₁ first rises through zero at 1.13 eV, but with an ε₂ of 28 that is too damped to count as a plasmon. The lowest zero that is sharp, or has little loss, is the plasmon at 10.94 eV.", "For light polarised along a, the ε₂ of the transitions between bands is already over 1 at 0.3 eV, the lowest energy that is looked at, so no onset is given. A clear window, in which it stays under 1 just above the plasmon, is looked for only where the plasmon lies under 5 eV.", "At 633 nm, depending on the polarisation, it reflects 53% along a, 60% along b and 56% along c, a contrast of 7 points.", "The absorption of a small sphere of it in water has no strong, clear peak between 0.5 and 5 eV, but rises to 56 μm² per μm³ by 5 eV. The sphere's plasmon needs ε₁ near −3.5 and a small ε₂.", "From 6.63 eV to 8 eV, the highest that is looked at, ε₁ is negative for one polarisation and positive for another, and that is the widest of several such stretches. But to count as hyperbolic it has to be larger in size than ε₂ in both, and no such range is 0.05 eV wide. Within that stretch it comes nearest at 7.16 eV, where ε is 0.68 + 5.8i along a, −2.3 + 4.8i along b and −2.4 + 5.0i along c."]}, "run_times": {"this_property": ["r²SCAN single point with independent-particle optics (6 atoms, 12×12×12 k-mesh, 78 bands, k·p interpolation between the k-points, spin-polarised): 4.1 min on 4 vCPUs (AMD EPYC)."]}}